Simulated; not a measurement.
{"formula": "Ni2PtSi", "space_group": "I4/mcm", "property": "orbital make-up of the electronic states", "method": {"name": "r²SCAN, with Löwdin's projections of the states", "program": "our DFT code", "known_error": "In our tests on 61 crystals, our DFT code and VASP agreed within 0.05 eV on a centre and 1 point on a share nine times in ten, but another choice of orbitals often changes a share by 10 to 60% of itself, and typically moves a centre by 0.1 eV, or by 0.3 for an early metal's d and 0.7 for a metal's p."}, "notes": ["Our DFT code projects the states on free atoms' orbitals, made orthogonal by Löwdin's method, and our own script averages over energy, so counts and shares are approximate.", "A shell's centre is the mean energy of the middle 80% of its filled states, over all its element's atoms, and its marks are the means around their 10% and 90% points. Its count includes its share of the bonds, so a formally empty shell has one too.", "Energies are from the Fermi level, and states are counted down to −12 eV, or −17 for Si 3p. A shell may have gaps between its marks, so its centre is a mean and needn't be a level. Weight in a distant band can pull a mark far out, and the centre too.", "Densities of states are of both spins, and are converged to about 5%, except beside narrow peaks and in dips. Those at the Fermi level are averaged over about 0.1 eV, so beside a steep edge they take in its tail.", "The rest of the states lies in shells that aren't named, such as most elements' outer s, or in no orbital, as between the atoms. Most metals' empty p shells aren't projected on, so their neighbours' counts and shares take in part of that weight.", "These states are calculated without spin–orbit coupling, which would split Pt 5d."], "values": {"filled_shells": {"Ni 3d": {"electrons_per_atom": 8.9, "centre_eV": -2.0, "lower_mark_eV": -4.2, "upper_mark_eV": -0.6}, "Pt 5d": {"electrons_per_atom": 9.0, "centre_eV": -4.34, "lower_mark_eV": -6.6, "upper_mark_eV": -1.5}, "Si 3p": {"electrons_per_atom": 2.9, "centre_eV": -5.37, "lower_mark_eV": -7.9, "upper_mark_eV": -2.3}}, "states_at_the_fermi_level_per_eV_per_atom": 0.27, "mean_states_per_eV_per_atom_in_ranges_from_the_fermi_level": {"−1.5 to 0 eV": 1.22, "−0.3 to 0 eV": 0.58, "0 to 0.3 eV": 0.27, "0 to 1.5 eV": 0.41}, "shares_at_the_fermi_level_percent": {"Ni 3d": 65, "Pt 5d": 17, "Si 3p": 7, "the rest": 11}, "states_at_the_fermi_level_per_eV_per_atom_of_its_element": {"Ni 3d": 0.35, "Pt 5d": 0.19, "Si 3p": 0.074}}, "structure": {"cell": {"a": 5.056, "c": 7.481}, "sites": [["Ni", "8h", 0.1883, 0.6883, 0], ["Pt", "4a", 0, 0, 0.25], ["Si", "4b", 0, 0.5, 0.25]], "relaxed_in": "r²SCAN", "starting_structure": "a calculated one, made by putting other elements into a structure from the Materials Project or the Crystallography Open Database and relaxing it with the learned potential PET-OMat"}, "ground_state": {"method": "r²SCAN", "program": "our DFT code", "energy_above_hull_meV_per_atom": 19, "magnetic_order": "none"}, "notes_on_the_results": {"notes": ["Within 1.5 eV of the Fermi level the density of states, per eV and atom and averaged over about 0.1 eV, is highest (2.50) at the lower end of that range. Within 1.5 eV of the Fermi level it is lowest (0.22) at +0.10 eV."]}, "run_times": {"this_property": ["Our DFT code, r²SCAN single point with density of states (8 atoms, 10×10×10 k-mesh, 18×18×18 k-mesh for the density of states): 19 s on 16 vCPUs (AMD EPYC)."]}}